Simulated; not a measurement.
{"formula": "Pu2C3", "space_group": "I-43d", "property": "a calculation that gave no result", "of": {"calculation": "a slab", "settings": {"faces": 3, "most_electrons": 2100, "hybrid_electrons": 1200, "states": true, "thickness": 12, "hybrid": false}, "face": "(2 1 1)", "cut": "2 of 2"}, "method": {"name": "a slab, for the crystal as relaxed in r²SCAN", "program": "dft"}, "notes": ["The remaining notes are on the crystal's structure and ground state.", "A partly filled 5f shell has several states in r²SCAN, and a calculation can end in one that is up to 0.1 eV per atom above the lowest, with another gap and another ranking of the magnetic orders. In our tests, r²SCAN's volumes for metals with moments on plutonium ran from 6% too small to 10% too large.", "The ground state's moments on plutonium are the spins alone, without the orbital moments that spin–orbit coupling brings. The real moments on plutonium, and their order, may be quite different, and in many such metals they vanish.", "DFT can miss strong correlation in the 5f bands of plutonium, so the real states at the Fermi level may be quite different.", "r²SCAN can give a metal moments that are too large, or that the real one lacks, and can choose the wrong order."], "caution": "The crystal's structure or ground state is in some doubt; see the notes after the results.", "structure": {"cell": {"a": 8.29}, "sites": [["Pu", "16c", 0.0519, 0.0519, 0.0519], ["C", "24d", 0.2937, 0, 0.25]], "relaxed_in": "r²SCAN", "starting_structure": "a measured one from the Crystallography Open Database"}, "ground_state": {"method": "r²SCAN", "program": "dft", "energy_above_hull_meV_per_atom": 0, "magnetic_order": "antiferromagnetic"}, "notes_on_the_results": {"notes": ["The slab of (2 1 1) gave no values. A run needed more time or memory than it was given.", "The remaining notes are on the crystal's structure and ground state.", "Its volume ends 6% larger than in the measured structure from which it began, which is beyond the usual error."]}, "run_times": {"this_calculation": ["The learned potential PET-OMat, first guess at the structure, which DFT may not use (20 atoms): 16 s on 4 vCPUs (AMD EPYC).", "The learned potential PET-OMat, screening and relaxations of candidate slabs, 4 runs: from 2.4 min (at most 96 atoms, 1 face) to 7.6 min (at most 96 atoms, 4 faces) on 16 vCPUs (AMD EPYC), summing to 18 min.", "r²SCAN relaxation in a fixed cell, with its SCF unconverged, 3 runs (spin-polarised, cell with vacuum): from 25 min (40 atoms, 36 k-points) to 3.2 h (80 atoms, 18 k-points) on 16 vCPUs (AMD EPYC), summing to 5.2 h.", "r²SCAN relaxation in a fixed cell, with its SCF unconverged, 4 runs (80 atoms, 24 k-points, spin-polarised, cell with vacuum): 45 to 91 min each on 32 vCPUs, summing to 4.4 h.", "r²SCAN relaxation in a fixed cell, unfinished (40 atoms, 36 k-points, spin-polarised, cell with vacuum): 5.0 h on 32 vCPUs (AMD EPYC).", "r²SCAN relaxation in a fixed cell, out of memory, 3 runs (80 atoms, spin-polarised, cell with vacuum): from 3 s (18 k-points) to 3 s (24 k-points) on 32 vCPUs (AMD EPYC), summing to 9 s.", "r²SCAN relaxation in a fixed cell, 2 runs (60 atoms, 25 k-points, spin-polarised, cell with vacuum): 89 min (6 steps) and 3.2 h (11 steps) on 16 vCPUs (AMD EPYC).", "r²SCAN single point, 2 runs (60 atoms, 49 k-points, spin-polarised, cell with vacuum): 43 to 84 min each on 32 vCPUs.", "r²SCAN single point (20 atoms, 784 k-points, spin-polarised): 18 min on 16 vCPUs (AMD EPYC).", "r²SCAN single point, with its SCF unconverged (60 atoms, 49 k-points, spin-polarised, cell with vacuum): 67 min on 16 vCPUs (AMD EPYC).", "Together these used 553 vCPU-hours."]}}